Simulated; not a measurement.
{"fragment": "CHCHC", "formula": "C3H2", "face": "η₂-CuAl(001)", "about": "Part of a network of reactions for the thermal atomic layer deposition of CuAl on itself. The slab was cut from the crystal at rev-vdW-DF2's lattice (a = 12.064, b = 4.085, c = 6.914 Å), and is 11.3 Å thick, with its lowest 70% of atoms held and Al and Cu outermost. That cell is monoclinic, with β = 124.9°. In rev-vdW-DF2 it had the lowest surface energy of 43 endings of 6 low-index faces that aren't polar, each in its smallest cell, at chemical potentials midway between those of the film's equilibria with its two neighbouring solids. In rev-vdW-DF2's tests of this slab with Cl, CO and an adatom, a finer k-mesh than the energies' moved an energy of adsorption by up to 0.02 eV (1.6%), a wider cell (where the site was the same) by 0.01 eV (1.1%), and more held layers by 0.05 eV (3.6%), where the percentages are of those energies' mean size. The film is taken to be this form of the crystal, though it may grow in another, or be amorphous.", "method": "Plane-wave PAW DFT. rev-vdW-DF2 made the structures and vibrations, from starts that learned potentials proposed, and r²SCAN+rVV10, optB88-vdW and RPBE are single points on those structures. optB88-vdW is close kin to rev-vdW-DF2, so their agreement shows little, and RPBE has no dispersion, so it binds large fragments too weakly. A star marks what is adsorbed. Each fragment is alone in its cell on a clean face, where a film that grows is crowded and rough. Energies are electronic, with no zero-point energy unless they say so. The slab is Al60Cu55, with its lowest 80 atoms held, in a cell of 1.23 nm² by 27.5 Å, with a dipole correction. Its k-mesh is 2×2 shifted for structures and 3×3 shifted for energies, which are extrapolated from a Gaussian smearing of 0.2 eV. Each energy had a search for lower electronic states. rev-vdW-DF2's also tested for a magnet, and the other methods have spin only where it found one. Free molecules and solids were relaxed in rev-vdW-DF2 too, in cells and meshes of their own, and each method has one cutoff for them and the slab. Atoms count as bonded within 1.22 times the sum of their covalent radii plus 0.1 Å, and hollows of different stacking aren't told apart. Wavenumbers are with the slab held still, so by the reduced mass the stretch of a bond to one of its atoms is too low, by up to about half where that atom is much the lighter.", "search": "The learned potential PET-MAD relaxed 112 starts, which were made by docking it at random sites. It then tried 64 changes to the lowest. Another learned potential relaxed 144 more starts. DFT relaxed 5 of the proposed structures.", "known_errors": ["Against 9 binding energies of H, O and small molecules on Ru, Rh and Ir, derived from measurements, the mean absolute error was 0.33 eV (29% of the mean size) in rev-vdW-DF2, 0.49 (43%) in r²SCAN+rVV10, 0.33 (29%) in optB88-vdW and 0.29 (25%) in RPBE. In rev-vdW-DF2, all of them were too strong. RPBE's error is mostly that of NH₃ and two alkanes, which it binds too weakly or not at all. In rev-vdW-DF2, 7 differences between them of over 0.2 eV (0.61 on average) were 25% off, and 100% had the right sign. So rev-vdW-DF2 missed our pass mark (0.2 eV and 25%, with differences under 50% off and 85% right in sign). Trends between faces are barely tested. No measured case had a halogen, a precursor or a large ligand, or was on Mo or a compound.", "A random 75 early fragments were searched again, about three times as hard and from another seed. In rev-vdW-DF2 that found a state over 0.1 eV lower (3% of a mean formation energy) in 6 of them, by at most 0.8 eV. The larger ones among them had had about 50 to 65 starts on PET-MAD, where later ones have 112."], "first_starts_that_became_something_else_on_PET-MAD": {"cyclo[CCHCH]*": 15}, "formation_energy_eV": {"reaction": "3 CH4(g) → CHCHC* + 5 H2(g)", "rev-vdW-DF2": 4.45, "r²SCAN+rVV10": 5.0, "optB88-vdW": 4.32, "RPBE": 5.32, "range": "1.00 eV, 21% of their mean size (0.68 eV without RPBE)", "signs": "agree"}, "in_rev-vdW-DF2": {"bonded": "C to 2 Al and 2 Cu; C to 1 Al", "bonds_to_the_slab_Å": {"C1–Cu(s)": [1.97, 2.11], "C1–Al(s)": [2.06, 2.06], "C4–Al(s)": [1.95]}, "own_bonds_Å": {"C1–C2": 1.47, "C2–H3": 1.1, "C2–C4": 1.36, "C4–H5": 1.1}, "bader_charge_e": -2.21, "bader_charges_e": {"C1": -1.46, "C2": -0.06, "H3": 0.02, "C4": -0.72, "H5": 0.01}, "work_function_eV": {"clean": 4.09, "with_it": 4.24}, "d_band_centre_of_the_bonded_atoms_when_clean_eV": -3.68, "largest_move_of_a_slab_atom_Å": 0.44, "poses_and_their_eV_above_it_on_the_structures_mesh": [["C to 2 Al and 2 Cu; C to 1 Al", 0.0], ["C to 2 Al and 1 Cu; C to 1 Al and 1 Cu", 0.05], ["C to 1 Al and 2 Cu; C to 1 Al; C to 2 Al", 0.17], ["C to 2 Al and 2 Cu; C to 1 Al (×2)", 0.27]], "structure_Å": "C1 0.00 0.00 0.69; C2 -0.41 -0.68 1.93; H3 -0.11 -0.17 2.86; C4 -1.10 -1.85 1.97; H5 -1.35 -2.28 2.95; Cu(s) -0.37 -0.62 -1.29; Al(s) 1.77 -0.75 -0.06; Al(s) -1.51 1.19 -0.06; Cu(s) 0.98 1.65 0.26; Al(s) -1.55 -2.62 0.24"}, "run_times": ["a search for a fragment's poses with the learned potential PET-MAD (120 atoms): 574 s on 16 vCPUs (AMD EPYC).", "relaxations with a learned potential, and not DFT (120 atoms): 19 s on one shared H100.", "rev-vdW-DF2 relaxation of a slab, 6 runs (115 to 120 atoms): 87 to 310 s each on 16 vCPUs (AMD EPYC, Intel Xeon).", "rev-vdW-DF2 single point on a slab, with a search for lower electronic states, 4 runs (115 to 120 atoms): 61 to 1,553 s each on 16 vCPUs (AMD EPYC, Intel Xeon).", "r²SCAN+rVV10 single point on a slab, with a search for lower electronic states, 2 runs (115 to 120 atoms): 171 to 487 s each on 16 vCPUs (AMD EPYC, Intel Xeon).", "optB88-vdW single point on a slab, with a search for lower electronic states, 2 runs (115 to 120 atoms): 104 to 266 s each on 16 vCPUs (Intel Xeon).", "RPBE single point on a slab, with a search for lower electronic states, 2 runs (115 to 120 atoms): 43 to 84 s each on 16 vCPUs (AMD EPYC, Intel Xeon).", "rev-vdW-DF2 force constants of an adsorbate by finite differences in the DFT code (120 atoms): 913 s on 16 vCPUs (AMD EPYC)."]}